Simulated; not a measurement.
{"material": "amorphous Ga₀.₇Zr₀.₃O₁.₆₅ on GaN", "family": "amorphous insulators on GaN and silicon carbide", "design": {"channel": "GaN", "host": "Ga", "guest": "Zr", "share": 0.3, "nitrogen": 0}, "what": "one periodic stack of amorphous Ga₀.₇Zr₀.₃O₁.₆₅ and GaN(0001), with two interfaces", "formula": "Ga152Zr14H18N120O85", "method": "Quenched from the melt with the learned potential PET-MAD, and partly relaxed in r²SCAN with the channel's inner planes held. The barriers use this stack's line-up, HSE06 edges for the channel, and dielectric-dependent PBE0 edges for the vibrating glass. The channel is two mirrored halves, whose backs are capped with hydrogen and face each other across a gap.", "check_against_measurements": {"summary": "Barriers for holes were compared with 18 photoemission values from three groups, mostly of simple oxides on GaN. A change of insulator within one group's values was 0.63 eV off, against 1.03 eV for predicting no change, but among the metal oxides alone it was hardly better than predicting no change. Barriers for electrons failed the same check (1.6 eV off, no better than no change), and oxynitrides, the interface's own dipole and the other properties are unchecked.", "properties": {"barrier for holes": {"bar": "missed, with an error in a change of 0.63 eV, where 0.5 was allowed and predicting no change gives 1.03", "least_change_taken_as_resolved": "0.65 eV"}}, "failed": {"barrier for electrons": "an error in a change of 1.63 eV, against a bar of 0.50 and 1.60 for predicting no change"}}, "known_limit": "Against 12 measured cases on GaN and SiC, ten of this method's conduction edges were within about 0.8 eV, as often high as low. MgO's was about 3 eV too low, and that of an oxide of Al and Ti 1.5 eV too high. So a change in the barrier for electrons between insulators was no better than predicting none.", "caveats": ["By our own rule, a cell is partly crystallised if its cations' strongest Bragg peak is over half a perfect crystal's. Glassy ones have 0.15 to 0.4 of it, and some lie between.", "The hybrid's gaps of these glasses can miss those of real films by about 2 eV either way. Silica's is 9.9 eV against a measured 8.9 (Afanas'ev and Stesmans, 2000), and MgO's barriers on GaN are 2.3 eV for holes and 0.1 for electrons, against a measured 1.2 and 2.8 (Supardan and colleagues, 2019)."], "against_photoemission": "This very pair wasn't compared. In the check's Ga₂O₃ on GaN, the insulator's conduction edge over the channel's valence edge is 0.38 eV below one group's measured value, and the barrier for holes is within 0.1 eV of one group's measured value. This design may miss by another amount.", "quench_ps": 13.8, "partly_crystallised": false, "strongest_bragg_peak_of_the_cations": 0.218, "barriers_ev": {"electrons": 0.663, "holes": 1.487}, "r2scan_gap_at_one_k_point_ev": 2.147, "largest_force_left_ev_angstrom": 0.065, "structure_from_learned_potential": {"lattice_angstrom": [[9.567, 5.524, 0.0], [-9.567, 5.524, 0.0], [0.0, 0.0, 46.615]], "sites_fractional": [["Ga", 0.0122, 0.4999, 0.6024], ["Ga", 0.1749, 0.8361, 0.6011], ["Ga", 0.0058, 0.001, 0.5995], ["Ga", 0.1793, 0.3374, 0.6035], ["Ga", 0.3382, 0.6683, 0.5994], ["Ga", 0.3427, 0.1695, 0.6042], ["Ga", 0.514, 0.5029, 0.6034], ["Ga", 0.6731, 0.8381, 0.6001], ["Ga", 0.5055, 0.0047, 0.5997], ["Ga", 0.6762, 0.338, 0.6032], ["Ga", 0.8424, 0.6697, 0.6012], ["Ga", 0.8399, 0.1696, 0.6005], ["N", 0.1716, 0.6679, 0.5873], ["N", 0.3396, 0.0051, 0.5877], ["N", 0.1757, 0.1692, 0.5894], ["N", 0.3454, 0.5033, 0.5885], ["N", 0.5047, 0.8367, 0.5872], ["N", 0.5086, 0.3346, 0.5885], ["N", 0.6751, 0.6711, 0.5884], ["N", 0.8398, 0.0033, 0.587], ["N", 0.6733, 0.1715, 0.588], ["N", 0.8432, 0.5015, 0.589], ["N", 0.006, 0.8348, 0.587], ["N", 0.0106, 0.3326, 0.5877], ["Ga", 0.1665, 0.6666, 0.5459], ["Ga", 0.3337, 0.0013, 0.5462], ["Ga", 0.1688, 0.1679, 0.5468], ["Ga", 0.335, 0.4997, 0.5465], ["Ga", 0.5004, 0.8338, 0.5456], ["Ga", 0.5009, 0.3331, 0.5468], ["Ga", 0.6672, 0.6664, 0.5464], ["Ga", 0.8341, 0.0006, 0.5455], ["Ga", 0.6676, 0.1681, 0.5461], ["Ga", 0.8345, 0.4996, 0.5467], ["Ga", 0.0005, 0.833, 0.5457], ["Ga", 0.002, 0.3334, 0.5463], ["N", 0.0, 0.5, 0.5325], ["N", 0.1667, 0.8333, 0.5325], ["N", 0.0, 0.0, 0.5325], ["N", 0.1667, 0.3333, 0.5325], ["N", 0.3333, 0.6667, 0.5325], ["N", 0.3333, 0.1667, 0.5325], ["N", 0.5, 0.5, 0.5325], ["N", 0.6667, 0.8333, 0.5325], ["N", 0.5, 0.0, 0.5325], ["N", 0.6667, 0.3333, 0.5325], ["N", 0.8333, 0.6667, 0.5325], ["N", 0.8333, 0.1667, 0.5325], ["Ga", 0.0, 0.5, 0.4905], ["Ga", 0.1667, 0.8333, 0.4905], ["Ga", 0.0, 0.0, 0.4905], ["Ga", 0.1667, 0.3333, 0.4905], ["Ga", 0.3333, 0.6667, 0.4905], ["Ga", 0.3333, 0.1667, 0.4905], ["Ga", 0.5, 0.5, 0.4905], ["Ga", 0.6667, 0.8333, 0.4905], ["Ga", 0.5, 0.0, 0.4905], ["Ga", 0.6667, 0.3333, 0.4905], ["Ga", 0.8333, 0.6667, 0.4905], ["Ga", 0.8333, 0.1667, 0.4905], ["N", 0.1667, 0.6667, 0.4767], ["N", 0.3333, 1.0, 0.4767], ["N", 0.1667, 0.1667, 0.4767], ["N", 0.3333, 0.5, 0.4767], ["N", 0.5, 0.8333, 0.4767], ["N", 0.5, 0.3333, 0.4767], ["N", 0.6667, 0.6667, 0.4767], ["N", 0.8333, 1.0, 0.4767], ["N", 0.6667, 0.1667, 0.4767], ["N", 0.8333, 0.5, 0.4767], ["N", 0.0, 0.8333, 0.4767], ["N", 1.0, 0.3333, 0.4767], ["Ga", 0.1667, 0.6667, 0.4348], ["Ga", 0.3333, 1.0, 0.4348], ["Ga", 0.1667, 0.1667, 0.4348], ["Ga", 0.3333, 0.5, 0.4348], ["Ga", 0.5, 0.8333, 0.4348], ["Ga", 0.5, 0.3333, 0.4348], ["Ga", 0.6667, 0.6667, 0.4348], ["Ga", 0.8333, 1.0, 0.4348], ["Ga", 0.6667, 0.1667, 0.4348], ["Ga", 0.8333, 0.5, 0.4348], ["Ga", 0.0, 0.8333, 0.4348], ["Ga", 1.0, 0.3333, 0.4348], ["N", 0.0, 0.5, 0.421], ["N", 0.1667, 0.8333, 0.421], ["N", 0.0, 0.0, 0.421], ["N", 0.1667, 0.3333, 0.421], ["N", 0.3333, 0.6667, 0.421], ["N", 0.3333, 0.1667, 0.421], ["N", 0.5, 0.5, 0.421], ["N", 0.6667, 0.8333, 0.421], ["N", 0.5, 0.0, 0.421], ["N", 0.6667, 0.3333, 0.421], ["N", 0.8333, 0.6667, 0.421], ["N", 0.8333, 0.1667, 0.421], ["Ga", 0.0, 0.5, 0.379], ["Ga", 0.1667, 0.8333, 0.379], ["Ga", 0.0, 0.0, 0.379], ["Ga", 0.1667, 0.3333, 0.379], ["Ga", 0.3333, 0.6667, 0.379], ["Ga", 0.3333, 0.1667, 0.379], ["Ga", 0.5, 0.5, 0.379], ["Ga", 0.6667, 0.8333, 0.379], ["Ga", 0.5, 0.0, 0.379], ["Ga", 0.6667, 0.3333, 0.379], ["Ga", 0.8333, 0.6667, 0.379], ["Ga", 0.8333, 0.1667, 0.379], ["N", 0.1667, 0.6667, 0.3653], ["N", 0.3333, 1.0, 0.3653], ["N", 0.1667, 0.1667, 0.3653], ["N", 0.3333, 0.5, 0.3653], ["N", 0.5, 0.8333, 0.3653], ["N", 0.5, 0.3333, 0.3653], ["N", 0.6667, 0.6667, 0.3653], ["N", 0.8333, 1.0, 0.3653], ["N", 0.6667, 0.1667, 0.3653], ["N", 0.8333, 0.5, 0.3653], ["N", 0.0, 0.8333, 0.3653], ["N", 1.0, 0.3333, 0.3653], ["H", 0.3333, 1.0, 0.3434], ["H", 0.1667, 0.1667, 0.3434], ["H", 0.3333, 0.5, 0.3434], ["H", 0.5, 0.8333, 0.3434], ["H", 0.6667, 0.6667, 0.3434], ["H", 0.6667, 0.1667, 0.3434], ["H", 0.8333, 0.5, 0.3434], ["H", 0.0, 0.8333, 0.3434], ["H", 1.0, 0.3333, 0.3434], ["Ga", 0.9916, 0.4942, 0.001], ["Ga", 0.158, 0.8295, 0.0016], ["Ga", 0.9911, 0.9945, 0.0003], ["Ga", 0.1534, 0.324, 0.9984], ["Ga", 0.3225, 0.6635, 0.9986], ["Ga", 0.3269, 0.1626, 0.9994], ["Ga", 0.4897, 0.4963, 0.0006], ["Ga", 0.6619, 0.8325, 1.0], ["Ga", 0.4903, 0.996, 0.0005], ["Ga", 0.6579, 0.3277, 0.999], ["Ga", 0.8259, 0.6576, 0.0008], ["Ga", 0.8203, 0.1589, 0.9983], ["N", 0.1586, 0.6622, 0.0141], ["N", 0.325, 0.9951, 0.0147], ["N", 0.1599, 0.1643, 0.0138], ["N", 0.3211, 0.4947, 0.0126], ["N", 0.4918, 0.8273, 0.0127], ["N", 0.494, 0.3316, 0.013], ["N", 0.6594, 0.6632, 0.0135], ["N", 0.8258, 0.9978, 0.0138], ["N", 0.6589, 0.163, 0.0139], ["N", 0.8248, 0.4918, 0.0144], ["N", 0.9896, 0.8257, 0.0145], ["N", 0.9894, 0.3256, 0.0129], ["Ga", 0.1661, 0.6663, 0.0558], ["Ga", 0.3326, 0.9998, 0.0559], ["Ga", 0.1662, 0.1668, 0.0553], ["Ga", 0.3311, 0.4991, 0.055], ["Ga", 0.4989, 0.8324, 0.0551], ["Ga", 0.4996, 0.3329, 0.0552], ["Ga", 0.666, 0.6665, 0.0555], ["Ga", 0.8327, 0.0002, 0.0554], ["Ga", 0.6665, 0.1667, 0.0554], ["Ga", 0.8321, 0.4987, 0.0558], ["Ga", 0.9987, 0.8325, 0.0559], ["Ga", 0.9987, 0.3317, 0.0551], ["N", 0.0, 0.5, 0.0694], ["N", 0.1667, 0.8333, 0.0694], ["N", 0.0, 0.0, 0.0694], ["N", 0.1667, 0.3333, 0.0694], ["N", 0.3333, 0.6667, 0.0694], ["N", 0.3333, 0.1667, 0.0694], ["N", 0.5, 0.5, 0.0694], ["N", 0.6667, 0.8333, 0.0694], ["N", 0.5, 0.0, 0.0694], ["N", 0.6667, 0.3333, 0.0694], ["N", 0.8333, 0.6667, 0.0694], ["N", 0.8333, 0.1667, 0.0694], ["Ga", 0.0, 0.5, 0.1114], ["Ga", 0.1667, 0.8333, 0.1114], ["Ga", 0.0, 0.0, 0.1114], ["Ga", 0.1667, 0.3333, 0.1114], ["Ga", 0.3333, 0.6667, 0.1114], ["Ga", 0.3333, 0.1667, 0.1114], ["Ga", 0.5, 0.5, 0.1114], ["Ga", 0.6667, 0.8333, 0.1114], ["Ga", 0.5, 0.0, 0.1114], ["Ga", 0.6667, 0.3333, 0.1114], ["Ga", 0.8333, 0.6667, 0.1114], ["Ga", 0.8333, 0.1667, 0.1114], ["N", 0.1667, 0.6667, 0.1252], ["N", 0.3333, 1.0, 0.1252], ["N", 0.1667, 0.1667, 0.1252], ["N", 0.3333, 0.5, 0.1252], ["N", 0.5, 0.8333, 0.1252], ["N", 0.5, 0.3333, 0.1252], ["N", 0.6667, 0.6667, 0.1252], ["N", 0.8333, 1.0, 0.1252], ["N", 0.6667, 0.1667, 0.1252], ["N", 0.8333, 0.5, 0.1252], ["N", 0.0, 0.8333, 0.1252], ["N", 1.0, 0.3333, 0.1252], ["Ga", 0.1667, 0.6667, 0.1671], ["Ga", 0.3333, 1.0, 0.1671], ["Ga", 0.1667, 0.1667, 0.1671], ["Ga", 0.3333, 0.5, 0.1671], ["Ga", 0.5, 0.8333, 0.1671], ["Ga", 0.5, 0.3333, 0.1671], ["Ga", 0.6667, 0.6667, 0.1671], ["Ga", 0.8333, 1.0, 0.1671], ["Ga", 0.6667, 0.1667, 0.1671], ["Ga", 0.8333, 0.5, 0.1671], ["Ga", 0.0, 0.8333, 0.1671], ["Ga", 1.0, 0.3333, 0.1671], ["N", 0.0, 0.5, 0.1809], ["N", 0.1667, 0.8333, 0.1809], ["N", 0.0, 0.0, 0.1809], ["N", 0.1667, 0.3333, 0.1809], ["N", 0.3333, 0.6667, 0.1809], ["N", 0.3333, 0.1667, 0.1809], ["N", 0.5, 0.5, 0.1809], ["N", 0.6667, 0.8333, 0.1809], ["N", 0.5, 0.0, 0.1809], ["N", 0.6667, 0.3333, 0.1809], ["N", 0.8333, 0.6667, 0.1809], ["N", 0.8333, 0.1667, 0.1809], ["Ga", 0.0, 0.5, 0.2229], ["Ga", 0.1667, 0.8333, 0.2229], ["Ga", 0.0, 0.0, 0.2229], ["Ga", 0.1667, 0.3333, 0.2229], ["Ga", 0.3333, 0.6667, 0.2229], ["Ga", 0.3333, 0.1667, 0.2229], ["Ga", 0.5, 0.5, 0.2229], ["Ga", 0.6667, 0.8333, 0.2229], ["Ga", 0.5, 0.0, 0.2229], ["Ga", 0.6667, 0.3333, 0.2229], ["Ga", 0.8333, 0.6667, 0.2229], ["Ga", 0.8333, 0.1667, 0.2229], ["N", 0.1667, 0.6667, 0.2366], ["N", 0.3333, 1.0, 0.2366], ["N", 0.1667, 0.1667, 0.2366], ["N", 0.3333, 0.5, 0.2366], ["N", 0.5, 0.8333, 0.2366], ["N", 0.5, 0.3333, 0.2366], ["N", 0.6667, 0.6667, 0.2366], ["N", 0.8333, 1.0, 0.2366], ["N", 0.6667, 0.1667, 0.2366], ["N", 0.8333, 0.5, 0.2366], ["N", 0.0, 0.8333, 0.2366], ["N", 1.0, 0.3333, 0.2366], ["H", 0.3333, 1.0, 0.2585], ["H", 0.1667, 0.1667, 0.2585], ["H", 0.3333, 0.5, 0.2585], ["H", 0.5, 0.8333, 0.2585], ["H", 0.6667, 0.6667, 0.2585], ["H", 0.6667, 0.1667, 0.2585], ["H", 0.8333, 0.5, 0.2585], ["H", 0.0, 0.8333, 0.2585], ["H", 1.0, 0.3333, 0.2585], ["O", 0.6988, 0.721, 0.9113], ["O", 0.9505, 0.1835, 0.6893], ["Ga", 0.022, 0.8342, 0.6543], ["O", 0.6732, 0.2492, 0.8517], ["Ga", 0.7281, 0.9007, 0.9239], ["Ga", 0.5578, 0.2849, 0.8721], ["O", 0.2725, 0.4406, 0.8525], ["O", 0.7655, 0.8586, 0.6913], ["O", 0.9177, 0.3166, 0.7362], ["O", 0.2111, 0.7367, 0.7013], ["Ga", 0.9645, 0.1871, 0.8129], ["Ga", 0.4312, 0.8177, 0.8943], ["O", 0.2068, 0.0247, 0.859], ["Ga", 0.2359, 0.5101, 0.8195], ["Zr", 0.3791, 0.8356, 0.7226], ["O", 0.4975, 0.4985, 0.7353], ["Ga", 0.5238, 0.6757, 0.8124], ["Zr", 0.1331, 0.6733, 0.9356], ["O", 0.3048, 0.9112, 0.7564], ["Ga", 0.528, 0.3547, 0.728], ["O", 0.8898, 0.501, 0.6855], ["Zr", 0.8523, 0.009, 0.664], ["Ga", 0.3997, 0.0986, 0.7775], ["O", 0.1474, 0.7448, 0.8089], ["Zr", 0.0971, 0.7699, 0.766], ["Zr", 0.5219, 0.1599, 0.6682], ["O", 0.9088, 0.4864, 0.7898], ["O", 0.9574, 0.8192, 0.7884], ["O", 0.07, 0.1393, 0.8361], ["Ga", 0.2601, 0.1701, 0.8342], ["Ga", 0.4991, 0.8423, 0.6532], ["O", 0.801, 0.1457, 0.9582], ["O", 0.4221, 0.3071, 0.8508], ["O", 0.3776, 0.195, 0.6437], ["O", 0.7688, 0.1196, 0.8091], ["O", 0.6015, 0.9529, 0.9102], ["O", 0.9365, 0.0755, 0.7797], ["Zr", 0.035, 0.0483, 0.8815], ["Ga", 0.8208, 0.4657, 0.9407], ["O", 0.5791, 0.6444, 0.8463], ["O", 0.176, 0.8502, 0.6395], ["O", 0.3463, 0.6829, 0.6395], ["Ga", 0.6207, 0.1516, 0.8196], ["O", 0.0463, 0.4695, 0.6397], ["Ga", 0.0377, 0.5883, 0.7117], ["O", 0.9318, 0.6169, 0.9137], ["O", 0.6969, 0.1976, 0.6917], ["O", 0.5033, 0.0035, 0.6402], ["O", 0.1776, 0.3792, 0.7463], ["O", 0.8604, 0.6725, 0.6412], ["O", 0.6881, 0.359, 0.741], ["O", 0.9948, 0.9848, 0.9621], ["O", 0.6283, 0.4663, 0.8871], ["O", 0.6744, 0.5532, 0.7881], ["O", 0.7513, 0.7743, 0.7402], ["Zr", 0.612, 0.1377, 0.9332], ["Ga", 0.7699, 0.7305, 0.7769], ["Ga", 0.1258, 0.4291, 0.8751], ["O", 0.43, 0.6916, 0.7389], ["Zr", 0.9006, 0.334, 0.6696], ["O", 0.8134, 0.3107, 0.917], ["Zr", 0.458, 0.4987, 0.8745], ["O", 0.3184, 0.1473, 0.9611], ["Ga", 0.3594, 0.5098, 0.7548], ["O", 0.1232, 0.6042, 0.7506], ["O", 0.1536, 0.0015, 0.9097], ["O", 0.0768, 0.3682, 0.7996], ["O", 0.4979, 0.0111, 0.9619], ["O", 0.9831, 0.9753, 0.6394], ["O", 0.4, 0.5333, 0.6827], ["Ga", 0.2995, 0.9881, 0.8887], ["O", 0.0958, 0.5214, 0.8449], ["O", 0.7038, 0.3446, 0.6441], ["Ga", 0.3259, 0.8392, 0.8264], ["O", 0.5817, 0.2466, 0.7911], ["O", 0.2233, 0.2262, 0.6982], ["O", 0.6696, 0.8174, 0.7918], ["O", 0.8372, 0.1662, 0.6401], ["Ga", 0.99, 0.5806, 0.8249], ["O", 0.5113, 0.832, 0.6917], ["Zr", 0.2302, 0.0601, 0.7128], ["O", 0.1045, 0.9678, 0.746], ["Zr", 0.958, 0.2547, 0.9281], ["O", 0.783, 0.6033, 0.962], ["O", 0.2836, 0.6503, 0.9588], ["O", 0.668, 0.8699, 0.639], ["Zr", 0.8212, 0.6577, 0.8827], ["O", 0.7093, 0.6067, 0.6948], ["O", 0.9821, 0.5018, 0.9612], ["Ga", 0.156, 0.0033, 0.9489], ["O", 0.3269, 0.3764, 0.9067], ["O", 0.4449, 0.0033, 0.8073], ["O", 0.0246, 0.2458, 0.8855], ["O", 0.3844, 0.8976, 0.8632], ["O", 0.8987, 0.8613, 0.8722], ["O", 0.3715, 0.7042, 0.8195], ["Ga", 0.061, 0.0126, 0.7812], ["O", 0.5552, 0.4921, 0.6416], ["Ga", 0.0324, 0.4222, 0.765], ["Ga", 0.868, 0.7657, 0.7123], ["Zr", 0.3067, 0.4909, 0.9351], ["O", 0.4775, 0.1411, 0.9002], ["O", 0.2347, 0.3645, 0.6423], ["O", 0.1272, 0.4887, 0.9128], ["Zr", 0.5719, 0.6821, 0.7074], ["O", 0.3789, 0.5124, 0.7939], ["O", 0.6454, 0.0394, 0.749], ["O", 0.8984, 0.0464, 0.9145], ["O", 0.8787, 0.6075, 0.8481], ["Ga", 0.3908, 0.3669, 0.6641], ["O", 0.48, 0.5223, 0.9603], ["O", 0.2778, 0.8276, 0.9106], ["O", 0.4114, 0.6433, 0.8995], ["O", 0.3855, 0.1864, 0.7436], ["O", 0.3878, 0.0233, 0.6982], ["O", 0.9562, 0.6828, 0.7329], ["Ga", 0.239, 0.5201, 0.6612], ["O", 0.2437, 0.1042, 0.7966], ["O", 0.1346, 0.3312, 0.9575], ["O", 0.6615, 0.3185, 0.9587], ["O", 0.0347, 0.8917, 0.6917], ["O", 0.6736, 0.8177, 0.9604], ["O", 0.1423, 0.8257, 0.9615], ["Ga", 0.6584, 0.6493, 0.9478], ["Ga", 0.7255, 0.5158, 0.6631], ["Ga", 0.7288, 0.2148, 0.7315], ["O", 0.5106, 0.3243, 0.6887], ["Ga", 0.7338, 0.9966, 0.7771], ["O", 0.1086, 0.454, 0.6916], ["Ga", 0.1104, 0.302, 0.7108], ["Ga", 0.7214, 0.424, 0.7799]]}, "structure_after_r2scan": {"lattice_angstrom": [[9.567, 5.524, 0.0], [-9.567, 5.524, 0.0], [0.0, 0.0, 46.615]], "sites_fractional": [["Ga", 0.0132, 0.5013, 0.6027], ["Ga", 0.1763, 0.8389, 0.6015], ["Ga", 0.0067, 0.0036, 0.6], ["Ga", 0.1809, 0.3394, 0.6039], ["Ga", 0.3385, 0.6693, 0.6003], ["Ga", 0.3443, 0.1719, 0.6039], ["Ga", 0.517, 0.5058, 0.6029], ["Ga", 0.6734, 0.84, 0.6004], ["Ga", 0.5062, 0.0066, 0.6004], ["Ga", 0.6771, 0.3401, 0.6036], ["Ga", 0.8447, 0.6727, 0.6015], ["Ga", 0.8405, 0.1713, 0.6004], ["N", 0.1727, 0.6699, 0.5878], ["N", 0.3411, 0.007, 0.5877], ["N", 0.1767, 0.1713, 0.5896], ["N", 0.3467, 0.5053, 0.5887], ["N", 0.5047, 0.838, 0.5876], ["N", 0.5105, 0.3372, 0.5883], ["N", 0.6776, 0.6743, 0.5884], ["N", 0.8404, 0.0047, 0.5872], ["N", 0.6737, 0.1734, 0.5882], ["N", 0.8443, 0.5036, 0.5893], ["N", 0.0078, 0.8379, 0.5873], ["N", 0.0121, 0.3345, 0.5879], ["Ga", 0.1667, 0.6669, 0.5462], ["Ga", 0.334, 0.0015, 0.5462], ["Ga", 0.1688, 0.1682, 0.5469], ["Ga", 0.3351, 0.5001, 0.5467], ["Ga", 0.5002, 0.8339, 0.5458], ["Ga", 0.5014, 0.3335, 0.5467], ["Ga", 0.6677, 0.6671, 0.5464], ["Ga", 0.8342, 0.0007, 0.5457], ["Ga", 0.6674, 0.1683, 0.5462], ["Ga", 0.8346, 0.4999, 0.5469], ["Ga", 0.0007, 0.8335, 0.5459], ["Ga", 0.0023, 0.3337, 0.5464], ["N", 0.0, 0.5, 0.5325], ["N", 0.1667, 0.8333, 0.5325], ["N", 0.0, 0.0, 0.5325], ["N", 0.1667, 0.3333, 0.5325], ["N", 0.3333, 0.6667, 0.5325], ["N", 0.3333, 0.1667, 0.5325], ["N", 0.5, 0.5, 0.5325], ["N", 0.6667, 0.8333, 0.5325], ["N", 0.5, 0.0, 0.5325], ["N", 0.6667, 0.3333, 0.5325], ["N", 0.8333, 0.6667, 0.5325], ["N", 0.8333, 0.1667, 0.5325], ["Ga", 0.0, 0.5, 0.4905], ["Ga", 0.1667, 0.8333, 0.4905], ["Ga", 0.0, 0.0, 0.4905], ["Ga", 0.1667, 0.3333, 0.4905], ["Ga", 0.3333, 0.6667, 0.4905], ["Ga", 0.3333, 0.1667, 0.4905], ["Ga", 0.5, 0.5, 0.4905], ["Ga", 0.6667, 0.8333, 0.4905], ["Ga", 0.5, 0.0, 0.4905], ["Ga", 0.6667, 0.3333, 0.4905], ["Ga", 0.8333, 0.6667, 0.4905], ["Ga", 0.8333, 0.1667, 0.4905], ["N", 0.1667, 0.6667, 0.4767], ["N", 0.3333, 1.0, 0.4767], ["N", 0.1667, 0.1667, 0.4767], ["N", 0.3333, 0.5, 0.4767], ["N", 0.5, 0.8333, 0.4767], ["N", 0.5, 0.3333, 0.4767], ["N", 0.6667, 0.6667, 0.4767], ["N", 0.8333, 1.0, 0.4767], ["N", 0.6667, 0.1667, 0.4767], ["N", 0.8333, 0.5, 0.4767], ["N", 0.0, 0.8333, 0.4767], ["N", 1.0, 0.3333, 0.4767], ["Ga", 0.1667, 0.6667, 0.4348], ["Ga", 0.3333, 1.0, 0.4348], ["Ga", 0.1667, 0.1667, 0.4348], ["Ga", 0.3333, 0.5, 0.4348], ["Ga", 0.5, 0.8333, 0.4348], ["Ga", 0.5, 0.3333, 0.4348], ["Ga", 0.6667, 0.6667, 0.4348], ["Ga", 0.8333, 1.0, 0.4348], ["Ga", 0.6667, 0.1667, 0.4348], ["Ga", 0.8333, 0.5, 0.4348], ["Ga", 0.0, 0.8333, 0.4348], ["Ga", 1.0, 0.3333, 0.4348], ["N", 0.0, 0.5, 0.421], ["N", 0.1667, 0.8333, 0.421], ["N", 0.0, 0.0, 0.421], ["N", 0.1667, 0.3333, 0.421], ["N", 0.3333, 0.6667, 0.421], ["N", 0.3333, 0.1667, 0.421], ["N", 0.5, 0.5, 0.421], ["N", 0.6667, 0.8333, 0.421], ["N", 0.5, 0.0, 0.421], ["N", 0.6667, 0.3333, 0.421], ["N", 0.8333, 0.6667, 0.421], ["N", 0.8333, 0.1667, 0.421], ["Ga", 0.0, 0.5, 0.379], ["Ga", 0.1667, 0.8333, 0.379], ["Ga", 0.0, 0.0, 0.379], ["Ga", 0.1667, 0.3333, 0.379], ["Ga", 0.3333, 0.6667, 0.379], ["Ga", 0.3333, 0.1667, 0.379], ["Ga", 0.5, 0.5, 0.379], ["Ga", 0.6667, 0.8333, 0.379], ["Ga", 0.5, 0.0, 0.379], ["Ga", 0.6667, 0.3333, 0.379], ["Ga", 0.8333, 0.6667, 0.379], ["Ga", 0.8333, 0.1667, 0.379], ["N", 0.1667, 0.6667, 0.3653], ["N", 0.3333, 1.0, 0.3653], ["N", 0.1667, 0.1667, 0.3653], ["N", 0.3333, 0.5, 0.3653], ["N", 0.5, 0.8333, 0.3653], ["N", 0.5, 0.3333, 0.3653], ["N", 0.6667, 0.6667, 0.3653], ["N", 0.8333, 1.0, 0.3653], ["N", 0.6667, 0.1667, 0.3653], ["N", 0.8333, 0.5, 0.3653], ["N", 0.0, 0.8333, 0.3653], ["N", 1.0, 0.3333, 0.3653], ["H", 0.3333, 1.0, 0.3434], ["H", 0.1667, 0.1667, 0.3434], ["H", 0.3333, 0.5, 0.3434], ["H", 0.5, 0.8333, 0.3434], ["H", 0.6667, 0.6667, 0.3434], ["H", 0.6667, 0.1667, 0.3434], ["H", 0.8333, 0.5, 0.3434], ["H", 0.0, 0.8333, 0.3434], ["H", 1.0, 0.3333, 0.3434], ["Ga", 0.9916, 0.4953, 0.0012], ["Ga", 0.1578, 0.8302, 0.0018], ["Ga", 0.9905, 0.9949, 0.0006], ["Ga", 0.1533, 0.3246, 0.9986], ["Ga", 0.3225, 0.6643, 0.9989], ["Ga", 0.3259, 0.1629, 0.9995], ["Ga", 0.4898, 0.4968, 0.0008], ["Ga", 0.6621, 0.8332, 0.0001], ["Ga", 0.4906, 0.9971, 0.0007], ["Ga", 0.6582, 0.3282, 0.9993], ["Ga", 0.8257, 0.6583, 0.001], ["Ga", 0.8209, 0.1598, 0.9984], ["N", 0.1587, 0.6631, 0.0142], ["N", 0.3251, 0.9959, 0.0147], ["N", 0.1591, 0.1648, 0.0139], ["N", 0.321, 0.4952, 0.0126], ["N", 0.492, 0.8282, 0.0128], ["N", 0.4937, 0.3318, 0.013], ["N", 0.6595, 0.6638, 0.0136], ["N", 0.8255, 0.9984, 0.0139], ["N", 0.6594, 0.1637, 0.014], ["N", 0.8247, 0.4926, 0.0145], ["N", 0.9894, 0.8261, 0.0146], ["N", 0.9897, 0.3267, 0.0129], ["Ga", 0.166, 0.6665, 0.0558], ["Ga", 0.3326, 0.9999, 0.0559], ["Ga", 0.1661, 0.167, 0.0554], ["Ga", 0.331, 0.4991, 0.0551], ["Ga", 0.4989, 0.8326, 0.0552], ["Ga", 0.4994, 0.3329, 0.0552], ["Ga", 0.6661, 0.6666, 0.0556], ["Ga", 0.8326, 0.0004, 0.0555], ["Ga", 0.6665, 0.1668, 0.0554], ["Ga", 0.8321, 0.4989, 0.0559], ["Ga", 0.9986, 0.8325, 0.056], ["Ga", 0.9986, 0.3318, 0.0551], ["N", 0.0, 0.5, 0.0694], ["N", 0.1667, 0.8333, 0.0694], ["N", 0.0, 0.0, 0.0694], ["N", 0.1667, 0.3333, 0.0694], ["N", 0.3333, 0.6667, 0.0694], ["N", 0.3333, 0.1667, 0.0694], ["N", 0.5, 0.5, 0.0694], ["N", 0.6667, 0.8333, 0.0694], ["N", 0.5, 0.0, 0.0694], ["N", 0.6667, 0.3333, 0.0694], ["N", 0.8333, 0.6667, 0.0694], ["N", 0.8333, 0.1667, 0.0694], ["Ga", 0.0, 0.5, 0.1114], ["Ga", 0.1667, 0.8333, 0.1114], ["Ga", 0.0, 0.0, 0.1114], ["Ga", 0.1667, 0.3333, 0.1114], ["Ga", 0.3333, 0.6667, 0.1114], ["Ga", 0.3333, 0.1667, 0.1114], ["Ga", 0.5, 0.5, 0.1114], ["Ga", 0.6667, 0.8333, 0.1114], ["Ga", 0.5, 0.0, 0.1114], ["Ga", 0.6667, 0.3333, 0.1114], ["Ga", 0.8333, 0.6667, 0.1114], ["Ga", 0.8333, 0.1667, 0.1114], ["N", 0.1667, 0.6667, 0.1252], ["N", 0.3333, 1.0, 0.1252], ["N", 0.1667, 0.1667, 0.1252], ["N", 0.3333, 0.5, 0.1252], ["N", 0.5, 0.8333, 0.1252], ["N", 0.5, 0.3333, 0.1252], ["N", 0.6667, 0.6667, 0.1252], ["N", 0.8333, 1.0, 0.1252], ["N", 0.6667, 0.1667, 0.1252], ["N", 0.8333, 0.5, 0.1252], ["N", 0.0, 0.8333, 0.1252], ["N", 1.0, 0.3333, 0.1252], ["Ga", 0.1667, 0.6667, 0.1671], ["Ga", 0.3333, 1.0, 0.1671], ["Ga", 0.1667, 0.1667, 0.1671], ["Ga", 0.3333, 0.5, 0.1671], ["Ga", 0.5, 0.8333, 0.1671], ["Ga", 0.5, 0.3333, 0.1671], ["Ga", 0.6667, 0.6667, 0.1671], ["Ga", 0.8333, 1.0, 0.1671], ["Ga", 0.6667, 0.1667, 0.1671], ["Ga", 0.8333, 0.5, 0.1671], ["Ga", 0.0, 0.8333, 0.1671], ["Ga", 1.0, 0.3333, 0.1671], ["N", 0.0, 0.5, 0.1809], ["N", 0.1667, 0.8333, 0.1809], ["N", 0.0, 0.0, 0.1809], ["N", 0.1667, 0.3333, 0.1809], ["N", 0.3333, 0.6667, 0.1809], ["N", 0.3333, 0.1667, 0.1809], ["N", 0.5, 0.5, 0.1809], ["N", 0.6667, 0.8333, 0.1809], ["N", 0.5, 0.0, 0.1809], ["N", 0.6667, 0.3333, 0.1809], ["N", 0.8333, 0.6667, 0.1809], ["N", 0.8333, 0.1667, 0.1809], ["Ga", 0.0, 0.5, 0.2229], ["Ga", 0.1667, 0.8333, 0.2229], ["Ga", 0.0, 0.0, 0.2229], ["Ga", 0.1667, 0.3333, 0.2229], ["Ga", 0.3333, 0.6667, 0.2229], ["Ga", 0.3333, 0.1667, 0.2229], ["Ga", 0.5, 0.5, 0.2229], ["Ga", 0.6667, 0.8333, 0.2229], ["Ga", 0.5, 0.0, 0.2229], ["Ga", 0.6667, 0.3333, 0.2229], ["Ga", 0.8333, 0.6667, 0.2229], ["Ga", 0.8333, 0.1667, 0.2229], ["N", 0.1667, 0.6667, 0.2366], ["N", 0.3333, 1.0, 0.2366], ["N", 0.1667, 0.1667, 0.2366], ["N", 0.3333, 0.5, 0.2366], ["N", 0.5, 0.8333, 0.2366], ["N", 0.5, 0.3333, 0.2366], ["N", 0.6667, 0.6667, 0.2366], ["N", 0.8333, 1.0, 0.2366], ["N", 0.6667, 0.1667, 0.2366], ["N", 0.8333, 0.5, 0.2366], ["N", 0.0, 0.8333, 0.2366], ["N", 1.0, 0.3333, 0.2366], ["H", 0.3333, 1.0, 0.2585], ["H", 0.1667, 0.1667, 0.2585], ["H", 0.3333, 0.5, 0.2585], ["H", 0.5, 0.8333, 0.2585], ["H", 0.6667, 0.6667, 0.2585], ["H", 0.6667, 0.1667, 0.2585], ["H", 0.8333, 0.5, 0.2585], ["H", 0.0, 0.8333, 0.2585], ["H", 1.0, 0.3333, 0.2585], ["O", 0.6989, 0.7224, 0.9114], ["O", 0.9336, 0.1832, 0.6899], ["Ga", 0.0277, 0.8443, 0.6551], ["O", 0.6739, 0.246, 0.8533], ["Ga", 0.7297, 0.9026, 0.9243], ["Ga", 0.5602, 0.2869, 0.8729], ["O", 0.2764, 0.4417, 0.8531], ["O", 0.7682, 0.8551, 0.6908], ["O", 0.9194, 0.302, 0.7394], ["O", 0.2181, 0.7393, 0.7022], ["Ga", 0.9667, 0.1903, 0.8133], ["Ga", 0.4312, 0.8203, 0.8951], ["O", 0.2117, 0.0337, 0.86], ["Ga", 0.2424, 0.5162, 0.8205], ["Zr", 0.3865, 0.8455, 0.7231], ["O", 0.4995, 0.503, 0.7361], ["Ga", 0.5296, 0.682, 0.8139], ["Zr", 0.1322, 0.6744, 0.9358], ["O", 0.3096, 0.9125, 0.7575], ["Ga", 0.5294, 0.3586, 0.7289], ["O", 0.8925, 0.506, 0.6857], ["Zr", 0.8489, 0.0105, 0.6643], ["Ga", 0.4032, 0.1016, 0.7787], ["O", 0.1506, 0.7473, 0.8093], ["Zr", 0.1001, 0.7744, 0.7668], ["Zr", 0.5155, 0.1603, 0.6691], ["O", 0.9092, 0.484, 0.7912], ["O", 0.9582, 0.8194, 0.7895], ["O", 0.0711, 0.1398, 0.8361], ["Ga", 0.2648, 0.1779, 0.8349], ["Ga", 0.4969, 0.8432, 0.6539], ["O", 0.8024, 0.1468, 0.9584], ["O", 0.4279, 0.3126, 0.8514], ["O", 0.3811, 0.2017, 0.6431], ["O", 0.7712, 0.1214, 0.8096], ["O", 0.602, 0.9543, 0.9108], ["O", 0.9401, 0.0781, 0.7802], ["Zr", 0.0364, 0.0503, 0.8814], ["Ga", 0.8204, 0.467, 0.9409], ["O", 0.5858, 0.6495, 0.8476], ["O", 0.1808, 0.8603, 0.6397], ["O", 0.3442, 0.6824, 0.6405], ["Ga", 0.6242, 0.1537, 0.8205], ["O", 0.0463, 0.4701, 0.6401], ["Ga", 0.0422, 0.5964, 0.7117], ["O", 0.9324, 0.6191, 0.914], ["O", 0.6934, 0.2056, 0.6927], ["O", 0.5029, 0.006, 0.6409], ["O", 0.1792, 0.3933, 0.7485], ["O", 0.8677, 0.6806, 0.6415], ["O", 0.6915, 0.362, 0.7416], ["O", 0.9897, 0.9819, 0.9624], ["O", 0.6307, 0.4681, 0.888], ["O", 0.6778, 0.5563, 0.7887], ["O", 0.7534, 0.7773, 0.7406], ["Zr", 0.6131, 0.1382, 0.9335], ["Ga", 0.7718, 0.7335, 0.7774], ["Ga", 0.1307, 0.4331, 0.8756], ["O", 0.4353, 0.6988, 0.7392], ["Zr", 0.8962, 0.3349, 0.6691], ["O", 0.8145, 0.3127, 0.9173], ["Zr", 0.462, 0.5024, 0.8754], ["O", 0.312, 0.1481, 0.9613], ["Ga", 0.3623, 0.5174, 0.7556], ["O", 0.1169, 0.605, 0.7513], ["O", 0.1508, 0.9996, 0.91], ["O", 0.079, 0.3729, 0.8017], ["O", 0.4965, 0.0132, 0.9621], ["O", 0.9844, 0.982, 0.6401], ["O", 0.4032, 0.5378, 0.6828], ["Ga", 0.3006, 0.9915, 0.8896], ["O", 0.1053, 0.5318, 0.8462], ["O", 0.7062, 0.3492, 0.6448], ["Ga", 0.328, 0.8426, 0.8272], ["O", 0.5861, 0.2497, 0.7923], ["O", 0.1891, 0.213, 0.7053], ["O", 0.674, 0.8219, 0.7926], ["O", 0.8357, 0.168, 0.6398], ["Ga", 0.9945, 0.5832, 0.8258], ["O", 0.5196, 0.8405, 0.6922], ["Zr", 0.2281, 0.0665, 0.7149], ["O", 0.1085, 0.968, 0.7482], ["Zr", 0.9589, 0.2571, 0.9281], ["O", 0.7816, 0.6033, 0.9622], ["O", 0.2824, 0.6504, 0.9593], ["O", 0.6662, 0.8719, 0.6393], ["Zr", 0.8225, 0.6606, 0.8829], ["O", 0.7083, 0.6022, 0.6958], ["O", 0.9817, 0.5036, 0.9615], ["Ga", 0.1512, 0.0012, 0.9491], ["O", 0.3314, 0.3804, 0.9075], ["O", 0.4474, 0.0065, 0.8084], ["O", 0.0308, 0.2497, 0.886], ["O", 0.3829, 0.9008, 0.8642], ["O", 0.9005, 0.8634, 0.8722], ["O", 0.3786, 0.7105, 0.822], ["Ga", 0.0633, 0.0136, 0.7834], ["O", 0.5649, 0.5005, 0.6411], ["Ga", 0.0336, 0.4273, 0.7671], ["Ga", 0.8686, 0.7667, 0.7125], ["Zr", 0.3069, 0.4927, 0.9358], ["O", 0.4784, 0.1443, 0.9013], ["O", 0.2382, 0.3676, 0.643], ["O", 0.127, 0.4893, 0.9133], ["Zr", 0.5739, 0.6853, 0.7081], ["O", 0.3845, 0.5219, 0.7946], ["O", 0.646, 0.0407, 0.7494], ["O", 0.898, 0.0489, 0.9144], ["O", 0.8824, 0.6084, 0.8488], ["Ga", 0.4029, 0.3813, 0.6626], ["O", 0.4795, 0.5239, 0.9607], ["O", 0.2799, 0.8309, 0.9119], ["O", 0.4107, 0.6456, 0.9003], ["O", 0.3898, 0.1899, 0.745], ["O", 0.3879, 0.0261, 0.6989], ["O", 0.9585, 0.6873, 0.7331], ["Ga", 0.2364, 0.5185, 0.6629], ["O", 0.2476, 0.1071, 0.7978], ["O", 0.134, 0.3323, 0.9577], ["O", 0.6634, 0.3185, 0.9592], ["O", 0.0387, 0.8937, 0.6928], ["O", 0.6724, 0.8178, 0.9605], ["O", 0.1397, 0.8251, 0.9618], ["Ga", 0.6577, 0.65, 0.9478], ["Ga", 0.7387, 0.5248, 0.6635], ["Ga", 0.73, 0.2163, 0.732], ["O", 0.4884, 0.3152, 0.6902], ["Ga", 0.7377, 0.0004, 0.7774], ["O", 0.1013, 0.4518, 0.6928], ["Ga", 0.0836, 0.297, 0.7156], ["Ga", 0.7234, 0.4263, 0.7807]]}, "definitions": "The barrier for holes is the channel's valence edge less the insulator's, and that for electrons is the insulator's conduction edge less the channel's. By our own rule, the glass's valence edge passes over one filled level for every 20 anions, which in oxides usually puts it 0.2 to 0.7 eV under the highest, and with nitrogen can put it further. Its conduction edge passes over up to as many empty levels that are spread over fewer than ten atoms.", "run_times": ["r²SCAN and HSE06 on the channel's crystal (4 atoms): 11 s on 16 vCPUs (Intel Xeon).", "melt, quench and vibrations of the glass with PET-MAD, 6 runs (114 atoms): 2,698 to 2,878 s each on 4 vCPUs (AMD EPYC).", "r²SCAN relaxation of the glass in the DFT code, 6 runs (114 atoms): 90 to 799 s each on 16 vCPUs (AMD EPYC, Intel Xeon).", "levels of the glass in the DFT code, once with HSE06 and twice with dielectric-dependent PBE0, 6 runs (114 atoms): 331 to 737 s each on 16 vCPUs (AMD EPYC, Intel Xeon).", "melt and quench of the insulator on the channel with PET-MAD, 10 runs (299 atoms): 1,353 to 1,959 s each on 16 vCPUs (AMD EPYC).", "r²SCAN relaxation of the stack in the DFT code, 10 runs (389 atoms): 362 to 1,018 s each on 16 vCPUs (Intel Xeon)."]}